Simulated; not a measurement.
{"formula": "BaMg5Ge2", "space_group": "Immm", "property": "electric field gradients and quadrupole couplings", "method": {"name": "r²SCAN", "program": "dft", "known_error": "In our tests on 74 crystals, 83 quadrupole couplings of various elements lay typically 10% from the measured ones, and within 25% four times in five, though small ones can be far off."}, "notes": ["The gradients are for atoms at rest. Vzz is the tensor's principal value of largest size. A coupling is the size of eQVzz/h, for the isotope's tabulated quadrupole moment Q (Stone, IAEA, INDC(NDS)-0833, 2021). A site's number counts its element's sites in the structure's order."], "caution": "Some of these results are doubtful; see the notes after them.", "structure": {"cell": {"a": 4.401, "b": 8.099, "c": 10.891}, "sites": [["Ba", "2a", 0, 0, 0], ["Mg", "2d", 0.5, 0, 0.5], ["Mg", "8l", 0, 0.1838, 0.3488], ["Ge", "4j", 0.5, 0, 0.2485]], "relaxed_in": "r²SCAN", "starting_structure": "a calculated one from the Alexandria database"}, "values": {"sites": {"Ba": {"Vzz_1e21_V_per_m2": 6.77, "asymmetry": 0.27, "isotope": "137Ba", "quadrupole_coupling_size_MHz": 38.6, "highest_NQR_line_MHz": 19.5}, "Mg1": {"Vzz_1e21_V_per_m2": -1.54, "asymmetry": 0.23, "Vzz_axis": "along c (towards a neighbouring Ge)", "isotope": "25Mg", "quadrupole_coupling_size_MHz": 7.39, "highest_NQR_line_MHz": 2.19}, "Mg2": {"Vzz_1e21_V_per_m2": 0.49, "asymmetry": 0.19, "Vzz_axis": "along a", "isotope": "25Mg", "quadrupole_coupling_size_MHz": 2.36, "highest_NQR_line_MHz": 0.702}, "Ge": {"Vzz_1e21_V_per_m2": -2.19, "asymmetry": 0.87, "isotope": "73Ge", "quadrupole_coupling_size_MHz": 10.4, "highest_NQR_line_MHz": 1.62}}}, "ground_state": {"method": "r²SCAN", "program": "dft", "energy_above_hull_meV_per_atom": 27, "magnetic_order": "none"}, "notes_on_the_results": {"notes": ["At Ba and Ge, a coarser mesh of k-points may change the gradient by up to a quarter, or by 0.04 × 10²¹ V/m² where it is small.", "Where the asymmetry is near 1, Vzz's sign and axis say little."]}, "run_times": {"this_property": ["r²SCAN single point with electric field gradients, 2 runs (8 atoms): 11 s (1,080 k-points) and 14 s (2,160 k-points) on 16 vCPUs (AMD EPYC)."]}}